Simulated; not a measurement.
{"formula": "Y6BiAs2S3", "space_group": "C2/m", "property": "electric field gradients and quadrupole couplings", "method": {"name": "r²SCAN", "program": "dft", "known_error": "In our tests on 74 crystals, 83 quadrupole couplings of various elements lay typically 10% from the measured ones, and within 25% four times in five, though small ones can be far off."}, "notes": ["The gradients are for atoms at rest. Vzz is the tensor's principal value of largest size. A coupling is the size of eQVzz/h, for the isotope's tabulated quadrupole moment Q (Stone, IAEA, INDC(NDS)-0833, 2021, and for Bi arXiv:2503.19488). A site's number counts its element's sites in the structure's order. The gradients are calculated with harder PAW data than usual, which can change the gradients at elements other than Bi by about a tenth.", "Spin–orbit coupling is left out, which can move the gradients at and beside Bi. In our tests it moved some heavy elements' by next to nothing, and Bi's in Bi₂Se₃ by over half."], "caution": "Some of these results are doubtful; see the notes after them.", "values": {"sites": {"Y1": {"Vzz_1e21_V_per_m2": 0.69, "asymmetry": 0.03}, "Y2": {"Vzz_1e21_V_per_m2": -1.84, "asymmetry": 0.43}, "Y3": {"Vzz_1e21_V_per_m2": 1.8, "asymmetry": 0.02}, "Bi": {"Vzz_1e21_V_per_m2": -3.97, "asymmetry": 0.45, "Vzz_axis": "at 30° to its shortest bond (to Y)", "isotope": "209Bi", "quadrupole_coupling_size_MHz": 40.5, "highest_NQR_line_MHz": 6.64}, "As": {"Vzz_1e21_V_per_m2": 2.02, "asymmetry": 0.05, "isotope": "75As", "quadrupole_coupling_size_MHz": 15.2, "highest_NQR_line_MHz": 7.61}, "S1": {"Vzz_1e21_V_per_m2": -1.88, "asymmetry": 0.75, "isotope": "33S", "quadrupole_coupling_size_MHz": 3.15, "highest_NQR_line_MHz": 1.71}, "S2": {"Vzz_1e21_V_per_m2": -1.83, "asymmetry": 0.03, "isotope": "33S", "quadrupole_coupling_size_MHz": 3.07, "highest_NQR_line_MHz": 1.54}}}, "structure": {"cell": {"a": 17.74, "b": 4.081, "c": 8.166, "beta": 102.81}, "sites": [["Y", "4i", 0.1674, 0, 0.5825], ["Y", "4i", 0.1746, 0, 0.0912], ["Y", "4i", 0.499, 0, 0.7268], ["Bi", "2a", 0, 0, 0], ["As", "4i", 0.3326, 0, 0.6656], ["S", "2c", 0, 0, 0.5], ["S", "4i", 0.3348, 0, 0.1676]], "relaxed_in": "r²SCAN", "starting_structure": "a calculated one from the Alexandria database"}, "ground_state": {"method": "r²SCAN", "program": "dft", "energy_above_hull_meV_per_atom": 50, "magnetic_order": "none"}, "notes_on_the_results": {"notes": ["At Bi, a coarser mesh of k-points changes the gradient by 8%.", "By Löwdin's projections, Bi's p orbital along the axis of Vzz holds 1.32 electrons, and the two across it 1.31 each on average. These counts move charge from anions to cations, so they compare only between sites with like neighbours, and to about 0.03 electron. In our tests an imbalance of under 0.2 electron followed the gradient poorly.", "At Y1, Y2, Y3, As, S1 and S2, a coarser mesh of k-points may change the gradient by up to a quarter, or by 0.04 × 10²¹ V/m² where it is small."]}, "run_times": {"this_property": ["r²SCAN single point with electric field gradients, 2 runs (12 atoms, 800 eV cutoff): 25 s (288 k-points) and 53 s (756 k-points) on 16 vCPUs (AMD EPYC).", "r²SCAN single point (12 atoms, 288 k-points): 16 s on 16 vCPUs (AMD EPYC).", "Together these used 25 vCPU-minutes."]}}